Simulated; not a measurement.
{"formula": "WFe2B", "space_group": "Cmcm", "property": "Bader charges", "method": {"name": "r²SCAN, with Bader's analysis of the density", "program": "our DFT code", "known_error": "In our tests on over 100 crystals, our DFT code's and VASP's mean charges of an element differed by 0.01 e in the median, and by about 0.3 e at most, in perchlorates, where our DFT code's match a calculation with all the electrons."}, "notes": ["A Bader charge is not an oxidation state: in a salt it's usually smaller, and in an alloy it also counts how the atoms share the space.", "Our own script averages the atoms' charges, and gives any maximum of the density on a bond between two like atoms of a non-metal or metalloid to those atoms.", "Electrons between the atoms, as in an electride, count as an atom's unless the density has a maximum there.", "The values leave out spin–orbit coupling.", "The remaining notes are on the crystal's structure and ground state.", "r²SCAN puts the magnetic metals Cr, Fe and Co too low in energy beside many of their compounds, so one that has been made can seem unstable, most of all where that element is among its competing phases.", "r²SCAN can give a metal moments that are too large, or that the real one lacks, and can choose the wrong order."], "structure": {"cell": {"a": 3.014, "b": 8.503, "c": 6.641}, "sites": [["W", "4c", 0, 0.0573, 0.25], ["Fe", "8f", 0, 0.3533, 0.053], ["B", "4c", 0, 0.7691, 0.25]], "relaxed_in": "r²SCAN", "starting_structure": "a calculated one from the Alexandria database"}, "values": {"mean_charges_e": {"W": 0.67, "Fe": 0.12, "B": -0.9}, "mean_basin_volumes_Å3": {"W": 14.0, "Fe": 10.0, "B": 8.5}}, "ground_state": {"method": "r²SCAN", "program": "our DFT code", "energy_above_hull_meV_per_atom": 61, "magnetic_order": "antiferromagnetic"}, "run_times": {"this_property": ["Our DFT code, r²SCAN single point with Bader charges (16 atoms, 540 k-points, spin-polarised): 47 s on 16 vCPUs (AMD EPYC)."]}}